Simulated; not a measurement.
{"guest": "Sb", "face": "MnP-type RhSi(011)", "about": "Sb in place of Si, from the face inwards. That bears on whether it gathers at the face of a growing film of RhSi, or is buried in it. The face was cut from the crystal with a = 5.57, b = 3.11, c = 6.39 Å, with Si outermost.", "method": "Plane-wave PAW DFT in VASP 6.6.1, with its usual datasets at 450 eV. rev-vdW-DF2 made the structures, from the proposals of the learned potential PET-MAD. RPBE, BEEF-vdW and r²SCAN+rVV10 are single points on those, with all lengths scaled to each one's own lattice. The face is an ideal one, in a small cell with no other defect, and energies are electronic unless they say otherwise. The slab is Rh32Si32, 9.8 Å thick with its lowest 20 atoms held, in a cell of 0.79 nm² by 23.6 Å. Its k-mesh is 3×3 for structures and 4×4 shifted for energies, which are extrapolated from a Gaussian smearing of 0.2 eV, and have a dipole correction. The slab's runs have no spin, and each state was tested for a magnet from one start in rev-vdW-DF2. Against rev-vdW-DF2's, lengths are +0.8% in RPBE, +0.5% in BEEF-vdW, -0.5% in r²SCAN+rVV10. The guest is counted from SbH3 less 3/2 H2, in the gas, and the atom that it replaces from solid Si, which needn't be in equilibrium with this compound.", "search": "One Si atom was replaced in each of 4 of its planes. At each site, PET-MAD relaxed 32 starts up to 1.5 Å off the site, and DFT the lowest one or two that stayed within 2.4 Å of it and left the other atoms on theirs. Any structure in which whole planes of the film had slid was set aside, even if lower, since these values are for the unfaulted film. The guest may be lower between the atoms, on top of the face, or where a neighbour has filled the site, none of which is sought here, and nor is any barrier.", "known_errors": ["Our check against measurements, mostly quoted ones, had only lone atoms in pure metals, with no halogen and only two on a lattice site. It added the interstitials' zero-point energies. For the deepest H's energy against the enthalpy of solution in the bulk, in 14 cases (H), rev-vdW-DF2 was off by a mean 0.11 eV (24% of their mean size), and by 21% in the changes between them, which met our mark. The first figure is 42% in RPBE, 52% in BEEF-vdW and 23% in r²SCAN+rVV10. For the face's state against the deepest, beside the enthalpy of segregation, in 15 cases (C, S, Si and H), rev-vdW-DF2 was off by a mean 0.29 eV (23% of their mean size), and by 56% in the changes between them, which missed our mark. The first figure is 25% in RPBE, 25% in BEEF-vdW and 30% in r²SCAN+rVV10. Those on a lattice site were off by 0.70 eV (50%) and 0.75 eV (79%), against measurements that we had marked beforehand as weak.", "In random samples, the differences between a case's states and tops moved by a mean 0.01 eV (1% of their mean size) and at most 0.10 eV, in 174 cases, with two more k-points each way in rev-vdW-DF2. Lone atoms' formation energies then moved by a mean 0.01 eV (1% of their mean size) and at most 0.14 eV, in 171 cases. The Bader charges' grid wasn't tested.", "Our DFT code, a second code with its own datasets, differed on the energies between states and tops by a mean 0.02 eV (1% of their mean size) and at most 0.14 eV, in 122 cases, and in r²SCAN+rVV10 by a mean 0.02 eV (1% of their mean size) and at most 0.15 eV, in 122 cases. It didn't repeat the formation energies.", "On lattice sites, a larger slab moved those differences in rev-vdW-DF2 by a mean 0.11 eV (13% of their mean size) and at most 0.53 eV, in 18 cases, and the formation energies by a mean 0.09 eV (5% of their mean size) and at most 0.59 eV, in 20 cases.", "Between the atoms, a larger slab moved those differences in rev-vdW-DF2 by a mean 0.08 eV (4% of their mean size) and at most 0.37 eV, in 9 cases, and the formation energies by a mean 0.05 eV (4% of their mean size) and at most 0.20 eV, in 9 cases.", "With three times the starts, on the same potential, 1 of 119 states and 1 of 15 tops were new or over 0.05 eV lower."], "sites": [{"site_under_the_outermost_atoms_Å": 0.0, "the_guest_lies": "in the site", "formation_energy_eV": {"rev-vdW-DF2": -1.66, "RPBE": -1.15, "BEEF-vdW": -1.58, "r²SCAN+rVV10": -1.63, "range": "0.51 eV, 34% of their mean size", "signs": "agree"}, "energy_over_that_at_4.2_Å_eV": {"rev-vdW-DF2": -1.54, "RPBE": -1.54, "BEEF-vdW": -1.64, "r²SCAN+rVV10": -1.68, "range": "0.14 eV, 9% of their mean size", "signs": "agree"}, "in_rev-vdW-DF2": {"move_off_the_site_Å": 0.73, "height_over_the_clean_face's_outermost_atoms_Å": 0.72, "nearest_neighbours_Å": {"Rh": [2.69, 2.71, 2.77, 2.77], "Si": [2.85]}, "bader_charge_e": 0.35, "largest_move_of_a_film_atom_Å": 0.15, "it_and_its_neighbours_Å": "Sb 0.00 0.00 0.72; Rh -2.29 0.50 -0.60; Rh 2.31 0.53 -0.58; Rh 1.09 -2.01 -0.84; Rh -0.12 2.30 -0.82; Si -1.23 -1.55 -1.33"}}, {"site_under_the_outermost_atoms_Å": 1.4, "the_guest_lies": "beside or over the vacancy, rather than in it", "formation_energy_eV": {"rev-vdW-DF2": -0.46, "RPBE": -0.17, "BEEF-vdW": -0.56, "r²SCAN+rVV10": -0.51, "range": "0.39 eV, 92% of their mean size", "signs": "agree"}, "energy_over_that_at_4.2_Å_eV": {"rev-vdW-DF2": -0.35, "RPBE": -0.55, "BEEF-vdW": -0.62, "r²SCAN+rVV10": -0.55, "range": "0.27 eV, 52% of their mean size", "signs": "agree"}, "in_rev-vdW-DF2": {"move_off_the_site_Å": 2.22, "height_over_the_clean_face's_outermost_atoms_Å": 0.84, "nearest_neighbours_Å": {"Rh": [2.64, 2.7, 2.71, 2.87], "Si": [2.71]}, "bader_charge_e": 0.3, "largest_move_of_a_film_atom_Å": 0.98, "it_and_its_neighbours_Å": "Sb 0.00 0.00 0.84; Rh 0.22 -2.31 -0.41; Rh -2.27 -0.43 -0.56; Rh -0.99 2.10 -0.56; Si 1.30 1.54 -0.97; Rh 2.37 -0.45 -0.70"}}, {"site_under_the_outermost_atoms_Å": 2.6, "the_guest_lies": "in the site", "formation_energy_eV": {"rev-vdW-DF2": -0.16, "RPBE": 0.33, "BEEF-vdW": -0.04, "r²SCAN+rVV10": -0.03, "range": "0.49 eV, 350% of their mean size", "signs": "differ"}, "energy_over_that_at_4.2_Å_eV": {"rev-vdW-DF2": -0.05, "RPBE": -0.06, "BEEF-vdW": -0.1, "r²SCAN+rVV10": -0.08, "range": "0.05 eV, of values near zero", "signs": "agree"}, "in_rev-vdW-DF2": {"move_off_the_site_Å": 0.19, "height_over_the_clean_face's_outermost_atoms_Å": -2.36, "nearest_neighbours_Å": {"Rh": [2.54, 2.58, 2.58, 2.61, 2.62, 2.63], "Si": [2.85, 2.95]}, "bader_charge_e": 0.72, "largest_move_of_a_film_atom_Å": 0.44, "it_and_its_neighbours_Å": "Sb 0.00 0.00 -2.36; Rh 0.41 1.11 -0.12; Rh -0.97 2.16 -3.38; Rh 0.17 -2.40 -3.28; Rh -0.88 -1.44 -0.38; Rh -2.26 -0.42 -3.60; Rh 2.34 -0.49 -3.47; Si 1.36 1.65 -4.25; Si 2.64 0.69 -1.25"}}, {"site_under_the_outermost_atoms_Å": 4.2, "the_guest_lies": "in the site", "formation_energy_eV": {"rev-vdW-DF2": -0.11, "RPBE": 0.39, "BEEF-vdW": 0.06, "r²SCAN+rVV10": 0.04, "range": "0.50 eV, 333% of their mean size", "signs": "differ"}, "in_rev-vdW-DF2": {"move_off_the_site_Å": 0.26, "height_over_the_clean_face's_outermost_atoms_Å": -4.19, "nearest_neighbours_Å": {"Rh": [2.55, 2.55, 2.58, 2.6, 2.62, 2.63], "Si": [2.82, 2.88]}, "bader_charge_e": 0.62, "largest_move_of_a_film_atom_Å": 0.43, "it_and_its_neighbours_Å": "Sb 0.00 0.00 -4.19; Rh -0.31 -1.12 -6.46; Rh 1.01 -2.15 -3.24; Rh -0.18 2.45 -3.39; Rh -2.35 0.53 -3.20; Rh 2.32 0.45 -3.06; Rh 1.00 1.45 -6.15; Si -1.38 -1.63 -2.35; Si -2.57 -0.69 -5.30"}}], "run_times": ["rev-vdW-DF2 single points on a crystal at several volumes in VASP, 2 runs (2 to 8 atoms): 395 to 872 s each on 16 vCPUs (AMD EPYC).", "RPBE single points on a crystal at several volumes in VASP, 2 runs (2 to 8 atoms): 23 to 295 s each on 16 vCPUs (AMD EPYC).", "BEEF-vdW single points on a crystal at several volumes in VASP, 2 runs (2 to 8 atoms): 395 to 846 s each on 16 vCPUs (AMD EPYC).", "r²SCAN+rVV10 single points on a crystal at several volumes in VASP, 2 runs (2 to 8 atoms): 367 to 819 s each on 16 vCPUs (AMD EPYC).", "a search with the learned potential PET-MAD, 5 runs (64 atoms): 38 to 55 s each on 16 vCPUs (AMD EPYC, Intel Xeon).", "rev-vdW-DF2 relaxation of a slab in VASP, with the learned potential PET-MAD choosing the steps, 7 runs (64 atoms): 731 to 1,249 s each on 16 vCPUs (AMD EPYC, Intel Xeon).", "rev-vdW-DF2 single point on a slab in VASP, with Bader's charges by critic2, 5 runs (64 atoms): 635 to 879 s each on 16 vCPUs (AMD EPYC, Intel Xeon).", "RPBE, BEEF-vdW and r²SCAN+rVV10 single points on a slab in VASP, 5 runs (64 atoms): 2,163 to 3,571 s each on 16 vCPUs (AMD EPYC, Intel Xeon).", "rev-vdW-DF2 test for spin in VASP, 5 runs (64 atoms): 1,550 to 5,350 s each on 16 vCPUs (AMD EPYC, Intel Xeon).", "rev-vdW-DF2 relaxation of a molecule, and its single points in four functionals, in VASP, 2 runs (2 to 4 atoms): 132 to 213 s each on 16 vCPUs (AMD EPYC)."]}